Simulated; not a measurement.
{"formula": "ZrAuZn2", "space_group": "F-43m", "property": "orbital make-up of the electronic states", "method": {"name": "r²SCAN, with Löwdin's projections of the states", "program": "our DFT code", "known_error": "In our tests on 61 crystals, our DFT code and VASP agreed within 0.05 eV on a centre and 1 point on a share nine times in ten, but another choice of orbitals often changes a share by 10 to 60% of itself, and typically moves a centre by 0.1 eV, or by 0.3 for an early metal's d and 0.7 for a metal's p."}, "notes": ["Our DFT code projects the states on free atoms' orbitals, made orthogonal by Löwdin's method, and our own script averages over energy, so counts and shares are approximate.", "A shell's centre is the mean energy of the middle 80% of its filled states, over all its element's atoms, and its marks are the means around their 10% and 90% points. Its count includes its share of the bonds, so a formally empty shell has one too.", "In our tests against measurement (in arXiv:1505.05245 and arXiv:2007.11150), r²SCAN put the d states of Zn and Cd 1.6 to 3.2 eV too high.", "Energies are from the Fermi level, and states are counted down to −12 eV, or −17 for Zr 4d and Zn 3d. A shell may have gaps between its marks, so its centre is a mean and needn't be a level. Weight in a distant band can pull a mark far out, and the centre too.", "Densities of states are of both spins, and are converged to about 5%, except beside narrow peaks and in dips. Those at the Fermi level are averaged over about 0.1 eV, so beside a steep edge they take in its tail.", "The rest of the states lies in shells that aren't named, such as most elements' outer s, or in no orbital, as between the atoms. Most metals' empty p shells aren't projected on, so their neighbours' counts and shares take in part of that weight.", "These states are calculated without spin–orbit coupling, which would split Au 5d."], "caution": "The crystal's structure or ground state is in some doubt; see the notes after the results.", "values": {"filled_shells": {"Zr 4d": {"electrons_per_atom": 3.7, "centre_eV": -2.92, "lower_mark_eV": -6.9, "upper_mark_eV": -0.8}, "Au 5d": {"electrons_per_atom": 9.6, "centre_eV": -5.8, "lower_mark_eV": -7.1, "upper_mark_eV": -4.6}, "Zn 3d": {"electrons_per_atom": 10.0, "centre_eV": -7.97, "lower_mark_eV": -8.3, "upper_mark_eV": -7.4}}, "states_at_the_fermi_level_per_eV_per_atom": 0.32, "mean_states_per_eV_per_atom_in_ranges_from_the_fermi_level": {"−1.5 to 0 eV": 0.31, "−0.3 to 0 eV": 0.27, "0 to 0.3 eV": 0.42, "0 to 1.5 eV": 0.74}, "shares_at_the_fermi_level_percent": {"Zr 4d": 55, "Au 5d": 8, "Zn 3d": 1, "the rest": 36}, "states_at_the_fermi_level_per_eV_per_atom_of_its_element": {"Zr 4d": 0.72, "Au 5d": 0.1, "Zn 3d": 0.007}}, "structure": {"cell": {"a": 6.469}, "sites": [["Zr", "4a", 0, 0, 0], ["Au", "4c", 0.25, 0.25, 0.25], ["Zn", "4b", 0.5, 0.5, 0.5], ["Zn", "4d", 0.75, 0.75, 0.75]], "relaxed_in": "r²SCAN", "starting_structure": "a calculated one from the Open Quantum Materials Database"}, "ground_state": {"method": "r²SCAN", "program": "our DFT code", "energy_above_hull_meV_per_atom": 53, "magnetic_order": "none"}, "notes_on_the_results": {"notes": ["Within 1.5 eV of the Fermi level the density of states, per eV and atom and averaged over about 0.1 eV, is highest (2.20) at +1.20 eV. It stays above half of that from +1.02 to +1.33 eV. Within 1.5 eV of the Fermi level it is lowest (0.16) at −0.75 eV.", "The remaining notes are on the crystal's structure and ground state.", "The crystal lies 53 meV per atom above another structure of this formula, one from Alexandria in space group Cmcm."]}, "run_times": {"this_property": ["Our DFT code, r²SCAN single point with density of states (4 atoms, 10×10×10 k-mesh, 18×18×18 k-mesh for the density of states): 27 s on 4 vCPUs (Intel Xeon)."]}}